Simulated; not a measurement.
{"formula": "MgV2O6", "space_group": "C2/m", "property": "refractive index and optical absorption", "method": {"name": "r²SCAN by independent particles, moved to HSE06's gap, without excitons, local fields, phonons or spin–orbit coupling", "program": "dft", "known_error": "In our tests on 54 crystals with direct gaps over 1.2 eV, it missed the refractive index measured below the gap by 3% on average, while Abbe numbers were about a quarter too high, and absorption near the edge was often only half the measured."}, "notes": ["The onsets share the error of HSE06's gap. In our tests on 35 oxides of early transition metals to which it gave over 4 eV, HSE06's gap was always wider than the measured one, mostly an edge of absorption, by 1.0 eV on average.", "Coordinates of k are in the reciprocal axes of the conventional cell.", "The remaining notes are on the crystal's structure and ground state.", "A real form can lie above another if it is made at high pressure or temperature. DFT can also misrank two forms, as r²SCAN puts rutile above anatase, and hcp Co above bcc.", "In our tests on thirteen oxides of pentavalent V, the gap in r²SCAN was from 13% narrower than the measured one to 30% wider, and more often wider."], "caution": "The crystal's structure or ground state is in some doubt; see the notes after the results.", "structure": {"cell": {"a": 9.327, "b": 3.439, "c": 6.785, "beta": 111.56}, "sites": [["Mg", "2a", 0, 0, 0], ["V", "4i", 0.1953, 0, 0.6597], ["O", "4i", 0.0418, 0, 0.7268], ["O", "4i", 0.3084, 0, 0.4363], ["O", "4i", 0.3489, 0, 0.8853]], "relaxed_in": "r²SCAN", "starting_structure": "a calculated one from the Open Quantum Materials Database"}, "values": {"refractive_index_at_long_wavelengths": 2.21, "electronic_permittivity": 4.89, "refractive_index_at_589_nm": 2.3, "refractive_index_at_589_nm_by_polarisation": {"nearly perpendicular to the ab plane": 2.17, "along b": 2.28, "at 6° from a": 2.44}, "birefringence_at_long_wavelengths": 0.244, "birefringence_at_589_nm": 0.278, "abbe_number": 18, "onset_of_direct_absorption_at_1_per_μm_eV": 4.17, "onset_above_band_gap_eV": 0.01, "onset_of_direct_absorption_at_10_per_μm_eV": 4.38, "direct_absorption_at_589_nm_per_μm": 0, "efficiency_of_an_ideal_solar_cell_0.5_μm_thick_by_direct_absorption_percent": 0.0}, "ground_state": {"method": "r²SCAN", "program": "dft", "energy_above_hull_meV_per_atom": 13, "magnetic_order": "none"}, "notes_on_the_results": {"notes": ["Every transition is moved up by 1.16 eV, which makes the least direct gap 4.17 eV, as in HSE06. That is also its band gap, to within 0.02 eV.", "The transition across r²SCAN's least direct gap, at a point near k = (0.51, 0.4, −0.58), is weak: its Kane energy 2|p|²/m is 0.27 eV, as a mean over polarisations. The first transition at that point whose mean Kane energy is 1 eV or more lies 0.45 eV higher.", "Some polarisation reaches 1 per μm at 4.17 eV, and at 4.35 eV all of them do, a spread of 0.18 eV. The first polarisation lies at 3° from a and the last along b, 90° apart.", "Up to 11 eV, the mean ε₂, smoothed by 0.1 eV, has peaks of 8.9 at 5.2 eV and 6.3 at 8.2 eV.", "The remaining notes are on the crystal's structure and ground state.", "The crystal's relaxation began in space group P-1 with 9 atoms in the primitive cell, and ended within 0.03 Å of the higher symmetry of space group C2/m.", "The crystal lies 13 meV per atom above another structure of this formula, one built by analogy with a form of NiV₂O₆, in space group C2/c."]}, "run_times": {"this_property": ["HSE06 single point with band energies (9 atoms, 108 k-points, bands at 8 k-points): 17 s on 16 vCPUs (AMD EPYC).", "r²SCAN single point with independent-particle optics, 2 runs (9 atoms, 180 k-points): 13 s (1 k-point for the optics, 24 empty bands) and 4.0 min (35 empty bands, k·p interpolation between the k-points) on 4 vCPUs (AMD EPYC).", "Together these used 21 vCPU-minutes."]}}